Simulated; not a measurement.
{"series": "Ions by the loss of Cl from AlClₙ(OH2), in the gas", "what_changes": "the number of Cl ligands, n", "about": "These values are gathered from the members' own records, and the series may have further members that aren't given here. A pair of members is compared in the methods that have both. The methods disagree on it if two put it in opposite orders, each by more than any stated margin, and it's otherwise too close to tell if one is within that margin. Signs are counted likewise. A percentage is null where the mean size is within the margin. Agreement between methods doesn't show that they're right.", "quantities": [{"quantity": "the threshold at 0 K of dissociative attachment, with the electron on what is lost, in eV"}, {"quantity": "the threshold at 0 K of dissociative ionisation, in eV", "methods_and_checks": ["A threshold is the least energy that an electron has to bring for the parts at rest, with no barrier or resonance calculated, and a negative one means that the step gives out energy. Single points in PySCF, in a triple-zeta basis with diffuse functions (quadruple zeta for CCSD(T)), on ωB97X-D3(BJ) structures, with a shared spin–orbit shift and, unless the value is vertical, zero-point energy. A member may never have been made. Each ion has the lowest form that any start reached. Other isomers weren't searched for, and may lie lower. The check that follows covers only the members that are marked as within it. On 16 measured thresholds of dissociative ionisation (of halomethanes, three hydrides and three carbonyls), ωB97M-V is off by a mean of 0.25 eV (2.1%), which passes the limit of 3% that was set beforehand, as do its trends."], "members": [{"member": "e⁻ + AlCl(OH2) → Al(OH2)⁺ + Cl + 2 e⁻", "ωB97M-V": 10.12, "PBE0-D3(BJ)": 10.26, "r²SCAN-D4": 10.37, "B2GP-PLYP-D3(BJ)": 10.14, "CCSD(T)": 10.22}, {"member": "e⁻ + AlCl2(OH2) → AlCl(OH2)⁺ + Cl + 2 e⁻", "ωB97M-V": 11.03, "PBE0-D3(BJ)": 11.09, "r²SCAN-D4": 11.15, "B2GP-PLYP-D3(BJ)": 10.98, "CCSD(T)": 11.09}, {"member": "e⁻ + AlCl3(OH2) → AlCl2(OH2)⁺ + Cl + 2 e⁻", "ωB97M-V": 11.52, "PBE0-D3(BJ)": 11.51, "r²SCAN-D4": 11.56, "B2GP-PLYP-D3(BJ)": 11.46, "CCSD(T)": 11.53}], "agreement": {"margin": 0.05, "all methods": {"on_each_member's_sign": {"agree": 3, "disagree": 0}, "on_each_pair's_order": {"agree": 3, "disagree": 0}}, "PBE0-D3(BJ) against ωB97M-V": {"on_each_member's_sign": {"agree": 3, "disagree": 0}, "on_each_pair's_order": {"agree": 3, "disagree": 0}, "mean_difference": 0.0633, "mean_absolute_difference_as_percent_of_the_mean_size": 0.6, "mean_absolute_difference_in_changes_between_members_as_percent_of_their_mean_size": 10.7}, "r²SCAN-D4 against ωB97M-V": {"on_each_member's_sign": {"agree": 3, "disagree": 0}, "on_each_pair's_order": {"agree": 3, "disagree": 0}, "mean_difference": 0.137, "mean_absolute_difference_as_percent_of_the_mean_size": 1.3, "mean_absolute_difference_in_changes_between_members_as_percent_of_their_mean_size": 15.0}, "B2GP-PLYP-D3(BJ) against ωB97M-V": {"on_each_member's_sign": {"agree": 3, "disagree": 0}, "on_each_pair's_order": {"agree": 3, "disagree": 0}, "mean_difference": -0.03, "mean_absolute_difference_as_percent_of_the_mean_size": 0.4, "mean_absolute_difference_in_changes_between_members_as_percent_of_their_mean_size": 5.7}, "CCSD(T) against ωB97M-V": {"on_each_member's_sign": {"agree": 3, "disagree": 0}, "on_each_pair's_order": {"agree": 3, "disagree": 0}, "mean_difference": 0.0567, "mean_absolute_difference_as_percent_of_the_mean_size": 0.5, "mean_absolute_difference_in_changes_between_members_as_percent_of_their_mean_size": 6.4}}}, {"quantity": "the threshold at 0 K of dissociative attachment, with the electron on what remains, in eV"}]}